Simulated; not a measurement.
{"step": "Ir(cyclo[CCHCHCHCH])* → Ir* + cyclo[CCHCHCHCH]*", "covered_by": "Si*, 24 in the cell, or 15.3 a nm²", "face": "IrSi(011)", "about": "Part of a network of reactions for the thermal atomic layer deposition of IrSi on itself. The slab was cut from the crystal at rev-vdW-DF2's lattice (a = 5.556, b = 3.295, c = 6.265 Å), and is 7.4 Å thick, with its lowest 50% of atoms held and Si outermost. In rev-vdW-DF2 it had the lowest surface energy, by only 1 to 3%, of 38 endings of 9 low-index faces that aren't polar, each in its smallest cell, at chemical potentials midway between those of the film's equilibria with its two neighbouring solids. In rev-vdW-DF2's tests of this slab with Cl, CO and an adatom, a finer k-mesh than the energies' moved an energy of adsorption by up to 0.03 eV (1.6%), and more held layers by 0.07 eV (4.1%), where the percentages are of those energies' mean size.", "method": "Plane-wave PAW DFT in our DFT code. rev-vdW-DF2 made the structures and vibrations, from starts that learned potentials proposed, and r²SCAN+rVV10, optB88-vdW and RPBE are single points on those structures. optB88-vdW is close kin to rev-vdW-DF2, so their agreement shows little. RPBE has no dispersion, so it binds large fragments too weakly, to the slab and to each other. A star marks what is adsorbed. Energies are electronic, with no zero-point energy unless they say so. PET-MAD ran with D3 dispersion. The slab is Ir48Si48, with its lowest 48 atoms held, in a cell of 1.57 nm² by 27.5 Å, with a dipole correction. Its k-mesh is 2×2 shifted for structures and 2×2 shifted for energies, which are extrapolated from a Gaussian smearing of 0.2 eV. Each energy had a search for lower electronic states. rev-vdW-DF2's also tested for a magnet, and the other methods have spin only where it found one. In a bond or a structure the slab's atoms are marked (s) and the layer's (l), and z is from the slab's highest atom under the layer alone. Atoms count as bonded within 1.22 times the sum of their covalent radii plus 0.1 Å, and hollows of different stacking aren't told apart. Wavenumbers are with the slab held still, so by the reduced mass the stretch of a bond to one of its atoms is too low, by up to about half where that atom is much the lighter. The layer is held still too, so the stretch of a heavy atom's bond to one of its light atoms can be several times too low. The layer serves as the surface. Its atoms stay near their places in the lowest arrangement found in which all touch the slab, and none of the slab's moves by over about 1.8 Å. Each energy is taken against that layer alone. Whatever the equation names is added to the whole layer. Whether such a layer would form, or last at a process's temperature, isn't tested here. Each reactant and product is at its lowest found, in a cell of its own with the whole layer.", "the_layer_alone_in_rev-vdW-DF2": {"copies_by_their_bonds": {"Si to 2 Ir and 1 Si": 7, "Si to 1 Si": 7, "Si to 1 Ir and 1 Si": 6, "Si to 1 Ir and 2 Si": 3, "Si to 2 Ir": 1}, "contacts_of_bonding_length_between_copies": {"Si–Si": 36}}, "search": "The learned potential PET-MAD began 32 scans, and refined the lowest. DFT tried 2 of its lowest paths, and a lower one may exist. Moves between sites are taken to be faster than the step.", "known_errors": ["Against 15 barriers of small molecules on Ru, Rh, Ir and NiAl, derived from measurements (three are those of functionals that match molecular beams, one of them RPBE), the mean absolute error was 0.41 eV (46% of the mean size) in rev-vdW-DF2, 0.50 (55%) in r²SCAN+rVV10, 0.35 (39%) in optB88-vdW and 0.16 (18%) in RPBE. On average rev-vdW-DF2 put the 7 from the gas 0.56 eV (77%) too low, the 5 splittings on the surface 0.29 eV (31%) too low and the 3 recombinations 0.28 eV (22%) too high. In rev-vdW-DF2, 29 differences between them of over 0.2 eV (0.87 on average) were 58% off, and 86% had the right sign. So rev-vdW-DF2 missed our pass mark (0.2 eV and 25%, with differences under 50% off and 85% right in sign). RPBE met it. Trends between faces are barely tested. No measured case had a halogen, a precursor or a large ligand, or was on Mo or a silicide.", "In all 26 whole reactions that were checked against tabulated enthalpies (of metal halides, carbonyls and RuO₄), all four methods put the way from the gaseous precursor to the film too far uphill, by a mean 1.6 to 1.9 eV a molecule (47% to 57% of the mean size). Their spread doesn't show this error, and how it's shared among the steps is unknown.", "That check is of clean faces. Among spectators only two values were checked, water's binding among O on Ru and CO's barrier to burning among O on Rh (with 0.44 of a layer, against the measured 0.5), and the mean absolute error was 0.18 eV (20% of the mean size) in rev-vdW-DF2, 0.33 (37%) in r²SCAN+rVV10, 0.18 (21%) in optB88-vdW and 0.27 (30%) in RPBE. These are too few for a pass.", "A lower arrangement may exist. A fragment that is no step's reactant has seldom had such a start.", "Of 161 random states and tops on covered faces, a search twice as long from another seed found one lower by over 0.1 eV for 29 (18%), by 1.12 eV at most, and only a higher one for 25. It found one for 1 of the 2 that had none.", "In 14 random cases with no spin in the narrower cells, VASP's r²SCAN+rVV10 gave the saddles' heights over their two ends within 0.008 eV of this program's on average (1.0% of their mean size), and 0.04 eV at worst."], "outcome": "The top is a saddle that was converged on DFT's forces, with a negative curvature along its mode. DFT relaxations from its two sides gave the structures before and after it. Those could stop at 0.05 eV/Å, so either may be a shelf and no true minimum.", "top_above_the_reactants_eV": {"covered": {"rev-vdW-DF2": 1.08, "r²SCAN+rVV10": 1.43, "optB88-vdW": 1.07, "RPBE": 1.18, "range": "0.36 eV, 30% of their mean size (0.36 eV without RPBE)"}, "clean": {"rev-vdW-DF2": 1.57, "r²SCAN+rVV10": 1.79, "optB88-vdW": 1.45, "RPBE": 1.66}}, "top_above_the_products_eV": {"covered": {"rev-vdW-DF2": 1.51, "r²SCAN+rVV10": 1.54, "optB88-vdW": 1.6, "RPBE": 1.59, "range": "0.09 eV, 6% of their mean size (0.09 eV without RPBE)"}, "clean": {"rev-vdW-DF2": 0.42, "r²SCAN+rVV10": 0.58, "optB88-vdW": 0.37, "RPBE": 0.48}}, "reaction_energy_eV": {"covered": {"rev-vdW-DF2": -0.43, "r²SCAN+rVV10": -0.1, "optB88-vdW": -0.53, "RPBE": -0.41, "range": "0.43 eV, 117% of their mean size (0.43 eV without RPBE)", "signs": "agree"}, "clean": {"rev-vdW-DF2": 1.16, "r²SCAN+rVV10": 1.21, "optB88-vdW": 1.08, "RPBE": 1.18}}, "rise_of_the_top_from_the_clean_face_eV": {"rev-vdW-DF2": -1.59, "r²SCAN+rVV10": -1.76, "optB88-vdW": -1.6, "RPBE": -1.65, "range": "0.17 eV, 10% of their mean size (0.17 eV without RPBE)", "signs": "agree"}, "rates": {"about": "By transition-state theory, at kT/h over the highest in free energy of the top and the two sides, with no tunnelling, diffusion or count of equivalent paths. Where two fragments meet, a constant is per site, and is to be multiplied by both coverages. The adsorbate's atoms vibrate harmonically on a rigid slab, with imaginary modes and those under 50 cm⁻¹ raised to that, which understates the entropy of what is loosely bound. They leave out the layer's own vibrations and the entropy of its arrangements.", "°C": [200, 300, 400], "forward": {"rev-vdW-DF2_zero_point_change_to_the_top_eV": -0.04, "rev-vdW-DF2_prefactor_over_the_top_at_300_°C_per_s": "1.3e+13", "log10_rate_constant_per_s": {"rev-vdW-DF2": [2.1, 4.1, 5.4], "r²SCAN+rVV10": [-1.7, 0.9, 2.8], "optB88-vdW": [2.2, 4.1, 5.5], "RPBE": [1.0, 3.1, 4.6], "range": [3.9, 3.2, 2.7], "range_without_RPBE": [3.9, 3.2, 2.7]}}, "backward": {"rev-vdW-DF2_zero_point_change_to_the_top_eV": -0.03, "rev-vdW-DF2_prefactor_over_the_top_at_300_°C_per_s": "4.4e+12", "log10_rate_constant_per_s": {"rev-vdW-DF2": [-3.1, -0.3, 1.6], "r²SCAN+rVV10": [-3.4, -0.6, 1.4], "optB88-vdW": [-4.1, -1.2, 0.9], "RPBE": [-4.0, -1.1, 1.0], "range": [1.0, 0.9, 0.7], "range_without_RPBE": [1.0, 0.9, 0.7]}}}, "in_rev-vdW-DF2": {"apart": {"Ir(cyclo[CCHCHCHCH])*": "Ir to 3 Si; C to 1 Si", "Ir*": "Ir to 6 Si", "cyclo[CCHCHCHCH]*": "C to 1 Si (×2)"}, "along_the_path": {"before": {"eV_against_the_top_on_the_structures_mesh": -0.08, "parting_Ir1–C5_Å": 2.35, "bonded": "Ir to 5 Si; C to 1 Si"}, "top": {"eV_against_the_top_on_the_structures_mesh": 0.0, "parting_Ir1–C5_Å": 3.02, "bonded": "Ir to 5 Si; C to 1 Si"}, "after": {"eV_against_the_top_on_the_structures_mesh": -0.12, "parting_Ir1–C5_Å": 3.75, "bonded": "Ir to 5 Si; C to 1 Si (×2)"}}, "at_the_top": {"bonds_to_the_slab_Å": {"Ir1–Si(l)": [2.29, 2.38, 2.49, 2.52], "Ir1–Si(s)": [2.44], "C2–Si(l)": [1.85]}, "own_bonds_Å": {"C2–C3": 1.41, "C3–C5": 1.44, "C5–C7": 1.4, "C2–C9": 1.46, "C7–C9": 1.42}, "bader_charge_e": -2.36, "bader_charges_e": {"Ir1": -1.37, "C2": -0.79, "C3": -0.07, "C5": -0.09, "C7": -0.06, "C9": -0.14}, "work_function_eV": {"the_layer_alone": 4.74, "with_it": 4.67}, "wavenumbers_cm-1": "63 100 111 123 132 156 204 207 291 569 595 720 747 811 814 842 850 1005 1022 1043 1117 1179 1269 1314 1361 1416 3097 3106 3130 3135", "structure_Å": "Ir1 0.00 0.00 2.12; C2 3.78 0.43 3.51; C3 2.64 -0.23 4.00; H4 2.49 -1.30 4.07; C5 1.70 0.74 4.50; H6 0.80 0.51 5.07; C7 2.30 2.01 4.37; H8 1.90 2.95 4.75; C9 3.55 1.85 3.74; H10 4.34 2.60 3.76; Si(s) -1.12 -0.23 -0.03; Si(l) 1.59 -1.84 1.46; Si(l) -2.22 1.06 1.81; Si(l) -0.08 2.38 2.30; Si(l) 1.68 0.68 0.73; Si(l) 5.02 -0.15 2.26"}}, "doubts": ["Some of these results are doubtful; see the notes after them."], "notes_on_the_results": {"doubts": ["In rev-vdW-DF2 1 of 5 starts of Ir(cyclo[CCHCHCHCH])* didn't stay as they were. The lowest of those moved an atom of the surface by 2.0 Å, 0.74 eV below the given state, which may be short-lived.", "Ir* moves an atom of the slab or the layer by 1.0 Å, so it doesn't simply lie on the face as that was cut.", "In rev-vdW-DF2 1 of 4 starts of Ir* didn't stay as they were. The lowest of those moved an atom of the surface by 1.6 Å, 0.26 eV below the given state, which may be short-lived.", "cyclo[CCHCHCHCH]* moves an atom of the slab or the layer by 0.84 Å, so it doesn't simply lie on the face as that was cut.", "In rev-vdW-DF2 1 of 5 starts of cyclo[CCHCHCHCH]* didn't stay as they were. The lowest of those moved an atom of the surface by 1.9 Å, 0.26 eV above the given state.", "On a rigid slab the saddle has no imaginary mode, so its lowest one is left out of the rates.", "The layer itself may not last. In rev-vdW-DF2 a structure of it in which a copy rose out of contact with the slab lay 0.23 eV lower, and was set aside."]}, "run_times": ["a search for a fragment's layers with the learned potential PET-MAD (132 atoms): 5,184 s on 16 vCPUs (AMD EPYC).", "anneals by molecular dynamics, and relaxations with a learned potential, and not DFT (120 atoms): 86 s on one shared H100.", "relaxations with a learned potential, and not DFT (120 atoms): 2 s on one shared H100.", "rev-vdW-DF2 relaxation of a slab in our DFT code, 5 runs (120 atoms): 141 to 278 s each on 16 vCPUs (AMD EPYC, Intel Xeon).", "rev-vdW-DF2 single point on a slab in our DFT code, with a search for lower electronic states, 4 runs (120 to 130 atoms): 59 to 559 s each on 16 vCPUs (AMD EPYC, Intel Xeon).", "a search for a fragment's poses with the learned potential PET-MAD (130 atoms): 1,159 s on 16 vCPUs (AMD EPYC).", "a search for a step's saddles with the learned potential PET-MAD (130 atoms): 2,400 s on 16 vCPUs (AMD EPYC).", "rev-vdW-DF2 search for a saddle and its ends in our DFT code, with the learned potential PET-MAD choosing the steps (130 atoms): 3,518 s on 16 vCPUs (AMD EPYC).", "r²SCAN+rVV10 single point on a slab in our DFT code, with a search for lower electronic states, 2 runs (120 to 130 atoms): 219 to 384 s each on 16 vCPUs (AMD EPYC, Intel Xeon).", "optB88-vdW single point on a slab in our DFT code, with a search for lower electronic states, 2 runs (120 to 130 atoms): 71 to 194 s each on 16 vCPUs (Intel Xeon).", "RPBE single point on a slab in our DFT code, with a search for lower electronic states, 2 runs (120 to 130 atoms): 122 to 157 s each on 16 vCPUs (Intel Xeon).", "rev-vdW-DF2 force constants of an adsorbate by finite differences in our DFT code, 2 runs (130 atoms): 1,285 to 2,770 s each on 16 vCPUs (Intel Xeon)."]}